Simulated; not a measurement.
{"property": "formation energy and charge levels of a defect in a 2D semiconductor or insulator", "host": "monolayer WSe₂ (2H)", "formula": "WSe2", "defect": "P on a site of Se", "symbol": "P_Se", "series": ["Atoms on a site of Se, in monolayer WSe₂, with what is put in changing", "Monolayers with P on the site of an anion, with the host changing", "P_Se in monolayer WSe₂, with the biaxial strain changing"], "method": "Plane-wave PAW DFT in our DFT code, on a free-standing monolayer that repeats only in its plane, with no symmetry and no vibrations. r²SCAN+rVV10 made 52 rough relaxations in a cell of 48 sites at one k-point, from different sites, remade bonds, random moves and net spins, and from the lowest neutral shapes among 120 relaxations in the learned potential PET-MAD and in another. r²SCAN+rVV10 relaxed the lowest few at each charge in the main cell of 108 sites at Γ, and HSE06, which has no dispersion here, relaxed the lowest few of those, and each charge's shape at the next. r²SCAN+rVV10 also tried HSE06's lowest. rev-vdW-DF2 relaxed only r²SCAN+rVV10's lowest, or failing that HSE06's. Each of these three functionals has its own lattice, which is held. Forces were brought under 0.025 eV/Å. The charges from −2 to +2 were tried. The screened hybrid is a single point on HSE06's structure. It is r²SCAN with a share of exact exchange that follows the sheet's calculated screening, from 6% at short range to 100% at long range. Spin–orbit coupling is only in the values that name it, which are single points with any moment along the normal. Each listed charge's lowest state in the main cell was tested by our DFT code's search for lower electronic states. A charged cell is corrected to a lone defect by our own form of the dielectric-slab correction (after Komsa and others, Phys. Rev. X 4, 031044), with r²SCAN+rVV10's static polarisabilities and the far atoms' potentials.", "lab_check_and_known_error": "This kind missed its lab check for levels, sites and ionisation energies, and passed it for the type of doping. The levels were measured by tunnelling in Mo and W dichalcogenides on substrates, while these sheets are free, and are themselves uncertain by 0.1 to 0.35 eV. With spin–orbit shifts added, HSE06's one-electron levels missed 21 measured depths by 0.30 eV on average (14% of the gap, against a mark of 10%), mostly by being shallower, and ordered 87% of clearly different pairs rightly. Its charge transition levels missed 12 by 0.29 eV (15%), the screened hybrid's by 0.27 (14%), and both ordered only 55% rightly. HSE06 had the measured type of doping in 24 of 26 cases, and the site, shape or spin in 10 of 14, some of them measured on thicker crystals, and two hosts' ionisation energies missed by 3% on average. Before doubtful measurements were set aside those were 25 of 29, 10 of 15 and, for three hosts, 6%. No formation energy was checked against a measurement. In r²SCAN+rVV10, and mostly in Mo and W dichalcogenides, a cell about twice as large moved formation energies and levels by 0.02 eV on average (under 1% of the mean energy or gap), though a shallow carrier's can move by 0.2. In that functional VASP repeated 49 formation energies to 0.02 eV on average (0.7% of their mean size), and 99 levels to under 0.01 eV (0.3% of the gap). In 59 cases from across this kind, a search with three times the starts found an HSE06 state that was over 0.1 eV lower (4% of a typical gap) at 10 of 195 charges, by up to 0.85 eV, though at none in a Mo or W dichalcogenide.", "definitions": "A defect counts as named while its guests stay near their sites and no other atom leaves its own by most of a bond. Other defects of the same atoms, such as swaps, weren't searched in full. Charge transition levels are thermodynamic, between the lowest shapes and spins found at each charge, and include the weakly screened energy of charging a sheet in vacuum. Of the band gaps, only the screened hybrid's and G₀W₀'s have that energy too, so a level just beyond another method's edge (a negative depth) can be inside a free sheet's gap. The screened hybrid's depths can be a few tenths of an eV too large, as its gap is mostly wider than G₀W₀'s and lacks spin–orbit coupling. A substrate or a dielectric would narrow the gap, and make donors and acceptors shallower. A carrier spreads over the cell if its mean weight on the outer half of the atoms is over 60% of that on all. A charge that is only such a carrier isn't counted, and a method that doesn't hold a charge has no value for its levels. A defect that is positive at mid-gap acts as a donor, and one that is negative as an acceptor, while a neutral one may still be a deep trap. There two charges are given where a level lies within 0.1 eV, and a neutral defect's spread carrier counts as given up. The screening length is 2π times the in-plane polarisability. One-electron levels are Kohn–Sham eigenvalues above that method's valence band, aligned by the far atoms with no charge correction. They're among the ten bands on either side of the last filled one, less those that spread over the cell. Without spin or spin–orbit coupling each holds two electrons. HSE06's solid reservoirs have r²SCAN+rVV10's cells, which are scaled to its own minimum unless they hold layers, chains or molecules. In a limit that is rich in one of the host's elements, the monolayer sets the other's, and no further compound is considered. A method in which the monolayer is unstable against its elements has no such limits. Heights count from the bent sheet, and nearest atoms are in Å from the defect's middle, with z along the normal. Moments are Hirshfeld's. A small v is a vacancy.", "notes": ["At the charge +2, r²SCAN+rVV10 didn't hold a further hole at the defect.", "At the charge +1, HSE06 didn't hold a further hole at the defect.", "At the charge -2, r²SCAN+rVV10 didn't hold a further electron at the defect."], "host_values": {"lattice_constants_Å": {"HSE06": [3.287], "r²SCAN+rVV10": [3.299], "rev-vdW-DF2": [3.304]}, "bonds_in_HSE06_Å": {"W–Se": [2.52]}, "band_gap_eV": {"HSE06": 2.08, "screened hybrid": 2.58, "r²SCAN+rVV10": 1.7, "rev-vdW-DF2": 1.6, "r²SCAN+rVV10 with spin–orbit coupling": 1.41, "G₀W₀ from r²SCAN, on HSE06's structure": 2.35}, "valence_band_from_the_vacuum_eV": {"HSE06": -5.47, "screened hybrid": -5.77, "r²SCAN+rVV10": -5.34, "rev-vdW-DF2": -5.31, "r²SCAN+rVV10 with spin–orbit coupling": -5.09}, "static_screening_length_in_r²SCAN+rVV10_Å": 44.1, "formation_energy_eV_per_formula_unit": {"HSE06": -1.94, "r²SCAN+rVV10": -1.62, "rev-vdW-DF2": -1.48}}, "formation_energy_when_neutral_eV": {"from black P and solid Se (P3_121)": {"HSE06": 1.58, "r²SCAN+rVV10": 1.5, "rev-vdW-DF2": 1.4}, "on the two limits": "They are lower bounds, since a guest's own compounds with the host's elements may form first, which can raise them by several eV.", "W-rich, with P from black P": {"HSE06": 0.6, "r²SCAN+rVV10": 0.69, "rev-vdW-DF2": 0.66}, "Se-rich, with P from black P": {"HSE06": 1.58, "r²SCAN+rVV10": 1.5, "rev-vdW-DF2": 1.4}}, "charge_with_the_Fermi_level_at_mid_gap": {"HSE06": "-1", "screened hybrid": "-1", "r²SCAN+rVV10": "-1", "rev-vdW-DF2": "-1"}, "charges_stable_within_the_gap": {"HSE06": [0, -1], "screened hybrid": [0, -1]}, "charge_transition_levels": [{"transition": "(0/-1)", "caution": "Some of these results are doubtful; see the notes after them.", "from_the_vacuum_eV": {"HSE06": -4.9, "screened hybrid": -4.9, "r²SCAN+rVV10": -4.88, "rev-vdW-DF2": -4.93, "r²SCAN+rVV10 with spin–orbit coupling": -4.84}, "above_the_valence_band_eV": {"HSE06": 0.57, "screened hybrid": 0.86, "r²SCAN+rVV10": 0.47, "rev-vdW-DF2": 0.39, "r²SCAN+rVV10 with spin–orbit coupling": 0.25}, "below_the_conduction_band_eV": {"HSE06": 1.5, "screened hybrid": 1.71, "r²SCAN+rVV10": 1.24, "rev-vdW-DF2": 1.21, "r²SCAN+rVV10 with spin–orbit coupling": 1.16}, "notes_on_the_results": {"caution": ["In r²SCAN+rVV10 with spin–orbit coupling a carrier spreads over the cell, unlike in HSE06."]}}], "agreement_of_the_methods": "HSE06, r²SCAN+rVV10 and rev-vdW-DF2 agree on the sign of the formation energy from the elements, and span 0.18 eV, or 11% of the largest. HSE06, screened hybrid, r²SCAN+rVV10 and rev-vdW-DF2 agree on its charge at mid-gap. From the vacuum, the 4 functionals' (0/-1) levels span 0.05 eV, or 2% of HSE06's gap.", "states": [{"charge": 0, "method": "HSE06", "net_spin_μB": 1, "structure": "One P lies 0.25 Å inwards from a site of Se, with 3 W at 2.37 Å.", "largest_moments_μB": ["P 0.40", "W 0.08", "W 0.08", "W 0.08"], "Bader_charges_e": ["P -0.56"], "one_electron_levels_in_the_gap_eV": {"HSE06": ["0.55: down, empty, 40% on W, 35% on P, 25% on Se"], "r²SCAN+rVV10 with spin–orbit coupling": ["0.06: partly filled"]}, "nearest_atoms": ["P 0.00 0.00 1.39", "W 0.00 -1.90 -0.03", "W -1.65 0.95 -0.03", "W 1.65 0.95 -0.02", "Se 0.00 0.00 -1.71", "Se -1.64 2.85 1.65", "Se 1.65 -2.84 1.65", "Se 3.28 -0.01 1.65", "Se -3.28 -0.01 1.65", "Se 1.64 2.85 1.65", "Se -1.65 -2.84 1.65"], "next_states_found": [{"higher_by_eV": {"HSE06": 0.08}, "net_spin_μB": 1, "structure": "One P lies 0.09 Å inwards from a site of Se, with 3 W at 2.44 Å."}]}, {"charge": -1, "method": "HSE06", "net_spin_μB": 0, "structure": "One P lies 0.10 Å inwards from a site of Se, with 3 W at 2.44 Å.", "Bader_charges_e": ["P -0.63"], "one_electron_levels_in_the_gap_eV": {"HSE06": [], "r²SCAN+rVV10 with spin–orbit coupling": []}, "charge_correction_eV": 0.77, "nearest_atoms": ["P 0.00 0.00 1.53", "W 0.00 -1.86 -0.05", "W -1.61 0.93 -0.05", "W 1.61 0.93 -0.05", "Se -1.63 2.81 1.63", "Se 1.62 -2.82 1.63", "Se 3.25 0.00 1.63", "Se 1.63 2.81 1.63", "Se -3.25 0.00 1.63", "Se -1.62 -2.82 1.63", "Se 0.00 0.00 -1.75"]}], "run_times": ["r²SCAN+rVV10 single point in our DFT code (48 atoms): 18 s on 4 vCPUs (AMD EPYC).", "r²SCAN+rVV10 rough relaxations of the search, up to eight in turn, in our DFT code, 14 runs (48 atoms): 27 to 2,489 s each on 4 vCPUs (AMD EPYC, Intel Xeon).", "relaxations with a learned potential, and not DFT (48 atoms): 5 s on one shared H100.", "relaxations with the learned potential PET-MAD, and not DFT (48 atoms): 105 s on 16 vCPUs (AMD EPYC).", "r²SCAN+rVV10 single point in our DFT code, 4 runs (108 atoms): 36 to 74 s each on 16 vCPUs (AMD EPYC).", "r²SCAN+rVV10 relaxation in our DFT code, 10 runs (108 atoms): 52 to 920 s each on 16 vCPUs (AMD EPYC, Intel Xeon).", "HSE06 single point in our DFT code (108 atoms): 14 s on one H200.", "HSE06 relaxation in our DFT code, 4 runs (108 atoms): 14 to 24 s each on one H200.", "HSE06 relaxation in our DFT code, 2 runs (108 atoms): 19 to 25 s each on one H100.", "HSE06 search for a lower electronic state in our DFT code, 2 runs (108 atoms): 39 to 54 s each on one H200.", "r²SCAN+rVV10 search for a lower electronic state in our DFT code, 2 runs (108 atoms): 193 to 283 s each on 16 vCPUs (AMD EPYC).", "screened hybrid single point in our DFT code (108 atoms): 24 s on one H100.", "screened hybrid single point with a search for a lower electronic state in our DFT code, 2 runs (108 atoms): 44 to 102 s each on one H200.", "rev-vdW-DF2 single point in our DFT code (108 atoms): 27 s on 16 vCPUs (AMD EPYC).", "rev-vdW-DF2 relaxation with a search for a lower electronic state in our DFT code, 2 runs (108 atoms): 36 to 134 s each on 16 vCPUs (AMD EPYC).", "r²SCAN+rVV10 spin–orbit single point in our DFT code (108 atoms): 14 s on one H100.", "r²SCAN+rVV10 spin–orbit single point with a search for a lower electronic state in our DFT code, 2 runs (108 atoms): 23 to 45 s each on one H200."]}